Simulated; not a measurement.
{"series": "W through sheets with a six-atom hole (one ring)", "what_changes": "the sheet", "about": "These values are gathered from the members' own records, and the series may have further members that aren't given here. A pair of members is compared in the methods that have both. The methods disagree on it if two put it in opposite orders, each by more than any stated margin, and it's otherwise too close to tell if one is within that margin. Signs are counted likewise. A percentage is null where the mean size is within the margin. Agreement between methods doesn't show that they're right.", "quantities": [{"quantity": "the barrier for one neutral atom to pass through, from where it lands on the upper face (0 where it falls into the opening; a low one can hide a deep trap, as it leaves out the energy to get away), in eV", "methods_and_checks": ["Plane-wave PAW DFT in our DFT code, on a neutral, free-standing sheet. r²SCAN+rVV10 (in TaS₂ and NbS₂, rev-vdW-DF2) relaxed the minima and paths, which the learned potential PET-MAD-S 1.6 proposed, and the other functionals are single points at its structures. The barriers are unchecked, as we found no measured one for a metal's passage through a known opening. Against related measurements, mostly on supported sheets or bulk crystals, r²SCAN+rVV10 missed two of our marks. Taking a top under the free atom's energy plus 0.3 eV as passable, it gave 4 of 5 reported outcomes (3 of them inferred with DFT's help), but not the only one that was blocked, Au at bilayer silica. For K on graphene it gave a binding 46% (0.46 eV) stronger, and a height just over 7% lower, than those on graphite, against marks of 25% and 7%. It met our marks on 6 bond lengths in graphene's holes (1.2% off on average; 4 are EXAFS fits of N-doped carbon powders) and on adatoms' sites and magnetism (5 of 6 right, but not Co's site). The search can miss a lower path or minimum. A second one, with other random starts and twice the effort, moved 5 of 58 random cases' barriers by over 0.1 eV: one down by 0.4 eV (53%), and four up by 8 to 14%. Another learned potential led DFT to a barrier over 0.1 eV lower in 2 of 27 (by 4 to 5%), and to such a deeper minimum in 1 of 28 (by 7% of its binding). Cells about twice as large moved 10 barriers by 0.05 eV on average (1.5% of their mean, but 45% of the smallest), and their binding energies by up to 7%, though the cases that depend most on the k-mesh weren't among them. In 4 cases VASP, on the same structures, differed by up to 0.02 eV in the barrier (at most 8%) and up to 0.13 eV in the binding energy (29% of that one)."], "members": [{"member": "graphene", "note": "From above the atom relaxes as far as it does from below, so no barrier was found on the way in. What holds it back is the depth of its minimum. In r²SCAN+rVV10 the opening holds the atom 8.2 eV more tightly than the perfect sheet does, so getting away costs more than passing.", "r²SCAN+rVV10": 0.0}, {"member": "monolayer h-BN", "note": "From above the atom relaxes as far as it does from below, so no barrier was found on the way in. What holds it back is the depth of its minimum. In r²SCAN+rVV10 the opening holds the atom 6.4 eV more tightly than the perfect sheet does, so getting away costs more than passing.", "r²SCAN+rVV10": 0.0}]}, {"quantity": "the atom's binding energy in the deepest minimum that was found at the opening with the sheet's atoms in their places, from the free atom (positive where it binds), in eV", "methods_and_checks": ["Plane-wave PAW DFT in our DFT code, on a neutral, free-standing sheet. r²SCAN+rVV10 (in TaS₂ and NbS₂, rev-vdW-DF2) relaxed the minima and paths, which the learned potential PET-MAD-S 1.6 proposed, and the other functionals are single points at its structures. The barriers are unchecked, as we found no measured one for a metal's passage through a known opening. Against related measurements, mostly on supported sheets or bulk crystals, r²SCAN+rVV10 missed two of our marks. Taking a top under the free atom's energy plus 0.3 eV as passable, it gave 4 of 5 reported outcomes (3 of them inferred with DFT's help), but not the only one that was blocked, Au at bilayer silica. For K on graphene it gave a binding 46% (0.46 eV) stronger, and a height just over 7% lower, than those on graphite, against marks of 25% and 7%. It met our marks on 6 bond lengths in graphene's holes (1.2% off on average; 4 are EXAFS fits of N-doped carbon powders) and on adatoms' sites and magnetism (5 of 6 right, but not Co's site). The search can miss a lower path or minimum. A second one, with other random starts and twice the effort, moved 5 of 58 random cases' barriers by over 0.1 eV: one down by 0.4 eV (53%), and four up by 8 to 14%. Another learned potential led DFT to a barrier over 0.1 eV lower in 2 of 27 (by 4 to 5%), and to such a deeper minimum in 1 of 28 (by 7% of its binding). Cells about twice as large moved 10 barriers by 0.05 eV on average (1.5% of their mean, but 45% of the smallest), and their binding energies by up to 7%, though the cases that depend most on the k-mesh weren't among them. In 4 cases VASP, on the same structures, differed by up to 0.02 eV in the barrier (at most 8%) and up to 0.13 eV in the binding energy (29% of that one)."], "members": [{"member": "graphene", "r²SCAN+rVV10": 8.79, "HSE06+rVV10": 8.92, "rev-vdW-DF2": 10.04, "RPBE": 9.15}, {"member": "monolayer h-BN", "r²SCAN+rVV10": 6.77, "HSE06+rVV10": 6.68, "rev-vdW-DF2": 7.04, "RPBE": 6.37}], "agreement": {"margin": 0.1, "all methods": {"on_each_member's_sign": {"agree": 2, "disagree": 0}, "on_each_pair's_order": {"agree": 1, "disagree": 0}}, "HSE06+rVV10 against r²SCAN+rVV10": {"on_each_member's_sign": {"agree": 2, "disagree": 0}, "on_each_pair's_order": {"agree": 1, "disagree": 0}, "mean_difference": 0.02, "mean_absolute_difference_as_percent_of_the_mean_size": 1.4, "mean_absolute_difference_in_changes_between_members_as_percent_of_their_mean_size": 10.9}, "rev-vdW-DF2 against r²SCAN+rVV10": {"on_each_member's_sign": {"agree": 2, "disagree": 0}, "on_each_pair's_order": {"agree": 1, "disagree": 0}, "mean_difference": 0.76, "mean_absolute_difference_as_percent_of_the_mean_size": 9.8, "mean_absolute_difference_in_changes_between_members_as_percent_of_their_mean_size": 48.5}, "RPBE against r²SCAN+rVV10": {"on_each_member's_sign": {"agree": 2, "disagree": 0}, "on_each_pair's_order": {"agree": 1, "disagree": 0}, "mean_difference": -0.02, "mean_absolute_difference_as_percent_of_the_mean_size": 4.9, "mean_absolute_difference_in_changes_between_members_as_percent_of_their_mean_size": 37.6}}}]}